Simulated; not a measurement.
{"formula": "Pb4SeBr6", "space_group": "Imm2", "property": "a calculation that gave no result", "of": {"calculation": "a switching path"}, "method": {"name": "a switching path, for the crystal as relaxed in r²SCAN+rVV10", "program": "The DFT code for the ground state"}, "notes": ["The remaining notes are on the crystal's structure and ground state.", "Without spin–orbit coupling, the gap in r²SCAN+rVV10 of a halide of Tl or Pb is typically about 10% too narrow.", "With spin–orbit coupling a gap in r²SCAN+rVV10 is usually too narrow, so it needn't be nearer the real one than the gap without."], "structure": {"cell": {"a": 4.332, "b": 15.765, "c": 9.859}, "sites": [["Pb", "2a", 0, 0, 0], ["Pb", "2b", 0, 0.5, 0.0315], ["Pb", "4d", 0, 0.2452, 0.7776], ["Se", "2a", 0, 0, 0.7147], ["Br", "4d", 0, 0.1189, 0.2949], ["Br", "4d", 0, 0.3102, 0.078], ["Br", "4d", 0, 0.3629, 0.4687]], "relaxed_in": "r²SCAN+rVV10", "starting_structure": "a calculated one from the Materials Project"}, "ground_state": {"method": "r²SCAN+rVV10", "program": "dft", "energy_above_hull_meV_per_atom": 28, "magnetic_order": "none"}, "notes_on_the_results": {"notes": ["The polarisation would be the change from a reference, a non-polar structure halfway to the reversed crystal, and each near one that DFT was given couldn't be relaxed, or changed too far as it relaxed. The search went on to far references, which take a large shear, or a shift of over 1.2 Å for some atom or 0.56 Å as a root mean square. Their paths' values are printed only for comparison, since a real crystal may well not switch by so long a route. A far one, in space group Cmmm, lies 97.2 meV per atom above the crystal. Its unrelaxed path's barrier is 143 meV per atom, and it carries 4.2 μC/cm². Of six far references that were found, DFT was given only the one that a learned potential, PET-OMat, chose after relaxing each itself. No value here is the potential's."]}, "run_times": {"this_calculation": ["r²SCAN+rVV10 relaxation, 6 runs (11 atoms): from 8 s (45 k-points, 2 steps) to 17 s (45 k-points, 11 steps) on 16 vCPUs (AMD EPYC), summing to 74 s.", "The learned potential PET-OMat, screening of polarisation-switching paths (11 atoms, 6 paths): 31 s on 4 vCPUs (AMD EPYC).", "r²SCAN+rVV10 single point with band energies, 2 runs (11 atoms, 24 k-points): 7 s (bands at 29 k-points) and 10 s (bands at 62 k-points) on 16 vCPUs (AMD EPYC).", "r²SCAN+rVV10 single point with Berry-phase polarisation, 11 runs (11 atoms, 6×6×6 k-mesh): 12 to 23 s each on 16 vCPUs (AMD EPYC), summing to 3.0 min.", "Together these used 74 vCPU-minutes."]}}